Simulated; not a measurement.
{"formula": "SrAl2Sb2O7", "space_group": "R32", "property": "point defect", "of": {"defect": "Te on Sb's site"}, "method": {"name": "r²SCAN supercell at one k-point, searched from several starting structures in PBEsol, relaxed in VASP, given its energies by single points in our DFT code, corrected for its size, and set against HSE06's band edges", "program": "VASP 6.6.1 for the supercells' structures, with our DFT code for their energies, our DFT code for the band edges and the permittivity, and pydefect 0.10.1 for the correction", "known_error": "Twenty donors' levels were 0.15 eV from measured ones on average, but the seven deeper than 0.1 eV were 0.4 off and the worst 1.4; formation energies were 0.5 eV off for Schottky and Frenkel pairs, nearly all in halides, and a like calculation of neutral oxygen vacancies was 0.8 eV off. All those tests but the oxygen vacancies' had VASP's energies for the supercells, and not our DFT code's. The cells weren't relaxed again in our DFT code, which would usually change the energies only slightly. A capture's relaxation and emission peak are more sensitive to that."}, "notes": ["Charges from +1 to −3 were calculated, in a supercell of 48 atoms whose images lie 9.9 Å apart. There, at one mean-value k-point, away from Γ, VASP relaxed 14 defect structures with PBEsol, and then, with r²SCAN, the best at each charge that the defect held. A relaxation stops, often at its first step in the second functional, once it is predicted to gain under 4 meV more in the first or 8 meV in the second, and that gain is counted. One that runs out of steps may have up to 50 meV left. The size correction (after Kumagai and Oba) uses a static permittivity of 6.0 to 8.8 by axis.", "The remaining notes are on the crystal's structure and ground state.", "The gap in r²SCAN is typically 20 to 30% too narrow, by our tests."], "caution": "Some of these results are doubtful; see the notes after them.", "values": {"host_band_gap_eV": 4.38, "stable_charges": [1, 0, -1, -2, -3], "transition_levels": [{"charges": "+1/0", "above_valence_band_eV": 3.17, "below_conduction_band_eV": 1.2}, {"charges": "0/-1", "above_valence_band_eV": 3.59, "below_conduction_band_eV": 0.79}, {"charges": "-1/-2", "above_valence_band_eV": 3.96, "below_conduction_band_eV": 0.41}, {"charges": "-2/-3", "above_valence_band_eV": 4.19, "below_conduction_band_eV": 0.19}], "formation_energy_with_fermi_level_at_valence_band_top_eV": {"+1": -0.56, "0": 2.62, "-1": 6.21, "-2": 10.17, "-3": 14.36}, "formation_energy_with_fermi_level_in_mid_gap_eV": 1.63, "growth_for_these_energies": {"favours_the_defect": "most", "chemical_potentials_from_elements_at_0_K_eV": {"Te": -0.13, "Sb": -0.12}, "in_equilibrium_with": ["the phases into which the crystal would decompose, in its place", "solid AlSbO₃ from Alexandria", "solid SrAl₁₂O₁₉ from the Materials Project", "solid SrSb₂O₄ (structure by analogy)", "solid Sb₂Te₃ from the Materials Project", "solid Sr₂Sb₂O₇ from the Materials Project"]}, "unpaired_electrons": {"+1": 0, "0": 1, "-1": 0, "-2": 1, "-3": 0}, "capture_of_a_carrier": {"charge_before": 0, "captures": "hole", "zero_phonon_line_eV": 3.17, "relaxation_energy_eV": 1.21, "mean_phonon_energy_meV": 56, "huang_rhys_factor": 21.5, "classical_barrier_to_nonradiative_capture_eV": 0.8, "emission_peak_if_radiative_eV": 1.97, "emission_width_at_300_K_eV": 0.69}}, "structure": {"cell": {"a": 5.36, "c": 23.355}, "sites": [["Sr", "3a", 0, 0, 0], ["Al", "6c", 0, 0, 0.4263], ["Sb", "6c", 0, 0, 0.2214], ["O", "3b", 0, 0, 0.5], ["O", "18f", -0.0002, 0.613, 0.0672]], "relaxed_in": "r²SCAN", "starting_structure": "a calculated one, made by putting other elements into a structure from the Materials Project or the Crystallography Open Database and relaxing it with the learned potential PET-OMat"}, "ground_state": {"method": "r²SCAN", "program": "our DFT code", "energy_above_hull_meV_per_atom": 25, "magnetic_order": "none"}, "notes_on_the_results": {"notes": ["Aligned by the mean electrostatic potential, HSE06's valence-band top lies 0.45 eV below r²SCAN's, and its conduction-band bottom 0.22 eV above r²SCAN's, whose gap is 3.71 eV with the supercell's settings. These values leave out spin–orbit coupling, which hardly changes the ground state's gap. Unless it is said below, a deep level stays put while those edges move, so its depth changes by that edge's shift.", "The formation energies and levels are from single points in our DFT code with r²SCAN, at the same k-point, on the structures that VASP relaxed: the perfect cell's and the defect's at charges of +1, 0, −1, −2 and −3. The elements' energies are our DFT code's too, as the chemical potentials are. The structures, the spins, the orbitals that decide which states count and the relaxation that follows a capture are VASP's. So are r²SCAN's own gap and band edges above, and the energy by which the perfect crystal traps a carrier, which therefore compares only roughly with the energies here.", "At a charge of +1, it has 3 O at 1.88 Å, where Sb had 3 O at 1.96 Å. At a charge of 0, with one unpaired electron and 47% of the atoms' spin on one Te, it has 3 O at 1.93 to 2.03 Å, where Sb had 3 O at 1.96 Å. At a charge of −1, it has 2 O at 1.97 Å, where Sb had 3 O at 1.96 Å (of which 1 O is now 2.62 Å away), and lies 0.5 Å off the site. At a charge of −2, with one unpaired electron and 63% of the atoms' spin on one Te and one O, it has 2 O at 2.04 to 2.13 Å, where Sb had 3 O at 1.96 Å (of which 1 O is now 2.96 Å away), and lies 0.6 Å off the site. At a charge of −3, it has 1 O at 2.03 Å, where Sb had 3 O at 1.96 Å (of which 2 O are now 2.93 to 3.17 Å away), and lies 1.0 Å off the site, and one Sr atom has moved 0.8 Å towards the defect's site.", "These energies put the crystal 25 meV per atom above its competing phases of other formulas, which is within the functional's error, so it is taken as level with them, which narrows the chemical potentials' range or fixes them.", "At a charge of 0 the defect can capture a hole from the valence-band top, which frees 3.17 eV. The atoms then move, by 4.9 amu^½ Å in mass-weighted distance, and give 1.21 eV to phonons, so the emission peaks at 1.97 eV. Of that relaxation, 0.42 eV is the correction for the cell's size, mostly for the ions' polarisation beyond it. The motion and its forces are only those within the cell. By the forces that set off that motion, the phonons' mean energy is 56 meV, and so the Huang–Rhys factor is 21. That makes the band 0.61 eV wide at half its height in the cold, and 0.69 eV at 300 K. The two states' parabolas cross 0.80 eV up, which is the classical barrier to capture without light. Any error in HSE06's gap passes into these energies. Stiff modes rule the phonons' mean energy, so the Huang–Rhys factor is a lower bound. The hole is taken from its band's edge, though by this method it first traps itself in this crystal, by 0.55 eV, which would lower the zero-phonon line by as much. In our tests in GaN, this method's emission peaks were 0.15 to 0.9 eV too low.", "That near the conduction-band bottom, and at so high a charge, (−2/−3) may not lie in the gap at all, given the error of the correction for the cell's size.", "O₂ is taken as no richer than at 1000 K and 1 bar, and all else is at 0 K. With the Fermi level less than 0.56 eV above the valence-band top its energy is below zero, so it would form until it had pushed the Fermi level back.", "The size correction reaches 2.1 eV, so the energy at a charge of −3 is less sure. The level (−2/−3) lies inside r²SCAN's own conduction band, and would leave the gap if it moved with that edge to HSE06's. By this method, the last electron at a charge of −2 and −3 is bound hardly more deeply, if at all, than one that traps itself in the perfect crystal, which gains 0.32 eV with its self-interaction avoided. So it may belong or pass to the host, and those charges may not be stable. The charge −2 is stable by only 0.11 eV, which is within this method's error, so it may not be stable at all. Only the nearest neighbours are listed, so longer bonds may be left out. HSE06 often makes so wide a gap too narrow, by a few tenths of an eV or, in the widest, by over 2 eV, so levels may lie further from one edge or both than is given, and one just inside the true gap may be missed. The edges' error also passes into the formation energies of charged states, and of those with a shallow or localised carrier."]}, "run_times": {"this_property": ["Our DFT code, r²SCAN single point (12 atoms, 49 k-points): 4 s on 4 vCPUs (AMD EPYC).", "Our DFT code, HSE06 single point (12 atoms, 36 k-points): 21 s on 16 vCPUs (AMD EPYC).", "Our DFT code, r²SCAN single point with band energies (12 atoms, 108 k-points, bands at 4 k-points): 11 s on 4 vCPUs (AMD EPYC).", "Our DFT code, r²SCAN DFPT Γ-point phonons, permittivity and Born charges with their ground state (12 atoms, 49 k-points, further k-points of its own for the field's response): 29 s on 16 vCPUs (AMD EPYC).", "pydefect, finite-size charge corrections, 17 runs: 2 to 3 s each on 4 vCPUs, summing to 35 s.", "Our DFT code, r²SCAN single point, 6 runs (48 atoms, 1 k-point): from 21 s to 53 s (spin-polarised, charged cell) on 4 vCPUs (Intel Xeon), summing to 3.4 min.", "Its runs, timed or not, include those on the perfect crystal, and any on an element, but not those behind its hull of competing phases."]}}